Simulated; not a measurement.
{"material": "amorphous SiO₂/largely crystalline HfO₂ with an oxide layer of 75% Mo and 25% In", "family": "dipole layers between amorphous silica and largely crystalline hafnia", "design": {"dopant": "Mo", "codopant": "In", "share": 25}, "added_cations_1e14_per_cm2": {"In": 1.81, "Mo": 5.44}, "method": "Learned potentials made this structure. NEP89 quenched the two films, and PET-MAD relaxed them, and then, with every mass set to 25 u, melted the middle of the stack at 5000 K, held it at 3200 K for 4.5 ps, cooled it to 1400 K in 9 ps and then to 100 K, and relaxed it. r²SCAN at 500 eV (PAW, Γ point, dipole correction) then relaxed it for up to 12 steps, towards 0.12 eV/Å. Atoms tagged 0 stayed where the potentials put them, and those tagged 2 moved as one body. The undoped stacks' and crystalline oxides' values were calculated beforehand in the DFT code, with the same PAW files. A threshold shift is the vacuum step of a blank, which is the same stack with a layer of HfO₂, less this stack's.", "check_against_measurements": "This method missed its check: for six elements, differences between mean shifts were 0.32 V off, where 0.25 was allowed and predicting no change gives 0.44. That supports a large change's direction, and not its size. The other quantities are unchecked. No measured shift was compared for In. No measured shift was compared for Mo.", "limits": "There is no silicon channel, gate metal or fixed charge, and the layer was put at the interface by hand. The potentials have no explicit long-range electrostatics. PET-MAD's energies favour large dipoles more than r²SCAN's do, so it probably exaggerates differences between layers. The slab's free faces can set its gap. The melt's height is fixed by an assumed volume for each oxide, which the added thickness mostly repeats.", "note": "This is one small glass. Its step scatters from glass to glass by 0.6 to 1.2 V, depending on the layer, so only the mean of many is a prediction. A state's shares are as the DFT code divides it among the atoms, and another division would give other shares.", "zero_of_the_shifts": "The blank only adds HfO₂ to HfO₂, which should shift nothing, yet its vacuum step lies 0.26 ± 0.05 V from that of the stack with no layer, for an unknown cause. So the zero of these shifts is unsure by about that much, and those from the blank were mostly more negative than the measured ones.", "threshold_shift_of_all_cells_V": {"mean": -0.289, "standard_error": 0.073, "cells": 125, "mean_from_the_stack_with_no_layer": -0.028}, "r2SCAN": {"vacuum_step_hafnia_less_silica_eV": -1.399, "slab_gap_eV": 2.275, "highest_filled_state_shares": {"O": 0.96, "Si": 0.0, "Hf": 0.04, "Mo": 0.01, "In": 0.0}, "lowest_empty_state_shares": {"O": 0.39, "Si": 0.03, "Hf": 0.0, "Mo": 0.58, "In": 0.0}, "threshold_shift_V": 0.296, "largest_force_left_eV_per_angstrom": 0.094, "dopants": {"In": {"effective_coordination_number": 4.92, "oxygen_bond_angstrom": 2.121, "share_of_its_oxygens_on_Si": 0.3, "share_of_its_oxygens_on_Hf": 0.2}, "Mo": {"effective_coordination_number": 4.3, "oxygen_bond_angstrom": 1.807, "share_of_its_oxygens_on_Si": 0.19, "share_of_its_oxygens_on_Hf": 0.46}}, "Si_O_Si_bridges": 44, "oxygens_on_one_Si": 8, "O_O_bonds": 0}, "structure_from_the_learned_potentials": {"cell_angstrom": [10.5, 10.5, 30.0], "elements": "O Si O Si O O Si Si O Si O Si O O O O Si O O O O Si Si O O O Si O O O O O Si O O O O Si O O O O Si O O Si Si Si O O O Si O O Si O O O O O O Si Si O O O O O Si Si Si Si O O O O O Hf O Hf O Hf O O O O Hf O O O Hf O O O Hf Hf O O O O O Hf O O O Hf O O O O O Hf Hf Hf Hf Hf Hf O O Hf O O O O Hf Hf O Hf O O Hf O Hf O O O O Hf Hf Hf O O O O O O O O O O Mo Mo In O O Mo O O Mo O O Mo O O O Mo O O O O In O O", "tags": "11000111100000111010100001100110101010001001010000001100100111111111110012121112111122121221121111122122122212211212212221221212222211112212121111111111111111111111111111111", "positions_angstrom": [[4.813, 6.843, 13.666], [7.064, 1.992, 10.99], [5.775, 4.204, 5.354], [0.482, 7.724, 5.998], [7.397, 4.171, 7.364], [2.929, 3.831, 9.775], [5.605, 10.119, 10.824], [3.57, 7.624, 14.302], [7.123, 3.291, 11.917], [7.151, 4.893, 5.917], [1.87, 5.605, 8.233], [2.647, 4.184, 8.243], [4.549, 8.046, 6.256], [10.038, 4.964, 7.229], [7.071, 2.485, 9.451], [7.152, 5.202, 10.094], [6.379, 6.552, 9.628], [0.224, 9.252, 5.453], [7.59, 7.637, 9.488], [6.677, 8.81, 7.368], [2.594, 0.071, 12.58], [1.114, 0.074, 5.906], [10.056, 5.0, 5.598], [2.691, 8.866, 8.159], [0.391, 0.531, 7.274], [1.384, 4.849, 11.648], [2.816, 4.11, 11.36], [0.072, 7.45, 7.573], [1.223, 1.496, 5.125], [10.287, 5.926, 9.773], [10.287, 9.774, 11.571], [8.544, 4.627, 5.093], [2.827, 9.586, 9.623], [0.797, 4.043, 5.117], [2.894, 2.601, 11.945], [3.434, 2.932, 5.409], [6.907, 10.055, 9.824], [5.918, 7.465, 6.887], [4.088, 4.281, 7.508], [10.306, 6.548, 5.115], [0.365, 5.352, 14.763], [8.363, 1.619, 7.459], [0.286, 5.98, 8.254], [0.538, 1.659, 11.791], [2.669, 10.062, 5.959], [7.588, 4.791, 11.616], [9.507, 0.617, 8.081], [7.537, 9.067, 8.714], [5.611, 6.534, 8.179], [2.092, 7.518, 5.946], [8.942, 9.605, 8.186], [4.738, 3.371, 6.312], [5.655, 1.219, 11.242], [9.897, 1.114, 9.553], [7.131, 2.637, 7.849], [1.788, 3.089, 7.371], [9.177, 4.955, 11.882], [5.706, 2.26, 7.082], [6.842, 6.506, 5.95], [6.677, 5.655, 12.615], [4.416, 9.678, 9.832], [9.843, 0.788, 11.124], [5.162, 6.118, 12.265], [5.298, 6.893, 10.816], [4.035, 4.962, 11.988], [2.017, 8.621, 10.661], [5.5, 9.393, 12.235], [2.281, 0.603, 10.024], [2.107, 1.239, 11.553], [0.022, 5.666, 11.352], [1.808, 2.898, 5.734], [3.081, 8.616, 6.593], [0.309, 1.549, 16.921], [1.981, 9.036, 24.902], [8.919, 5.481, 21.248], [5.481, 9.034, 24.898], [9.526, 3.294, 17.948], [1.479, 9.573, 19.523], [2.327, 2.869, 21.342], [3.732, 2.636, 24.465], [5.453, 5.303, 21.263], [1.287, 3.066, 17.97], [5.592, 0.282, 21.244], [8.333, 1.126, 11.56], [3.734, 4.106, 23.074], [7.234, 4.104, 23.083], [7.073, 6.332, 20.704], [1.99, 6.593, 24.847], [9.947, 9.864, 18.482], [0.231, 4.109, 23.086], [7.231, 2.632, 24.469], [7.856, 8.741, 16.839], [6.458, 10.42, 14.751], [8.981, 6.592, 24.854], [3.553, 1.524, 20.705], [0.472, 2.407, 21.067], [0.581, 4.075, 19.796], [4.582, 2.121, 14.417], [2.051, 5.764, 21.291], [1.985, 3.784, 24.894], [7.236, 1.379, 22.883], [7.004, 1.913, 20.715], [3.74, 6.634, 22.888], [0.224, 1.383, 22.888], [3.375, 0.156, 19.072], [5.484, 5.223, 23.371], [0.229, 9.354, 23.089], [7.234, 6.632, 22.892], [7.723, 4.721, 16.399], [3.73, 9.354, 23.082], [8.98, 3.783, 24.902], [4.936, 4.078, 18.948], [3.821, 6.787, 20.752], [3.733, 7.885, 24.475], [9.305, 7.979, 18.16], [0.231, 7.887, 24.482], [8.982, 5.224, 23.378], [0.725, 1.466, 19.334], [5.483, 1.34, 24.835], [7.232, 7.884, 24.479], [3.73, 1.379, 22.883], [4.945, 0.984, 17.056], [7.234, 9.351, 23.084], [5.483, 6.59, 24.848], [0.256, 5.926, 20.476], [0.23, 2.636, 24.472], [6.671, 5.493, 18.9], [5.482, 10.468, 23.365], [0.234, 6.635, 22.897], [8.98, 9.035, 24.907], [1.98, 10.471, 23.371], [5.479, 3.782, 24.895], [9.212, 1.28, 18.546], [2.438, 3.198, 16.11], [9.352, 10.282, 14.999], [8.969, 2.305, 20.475], [1.98, 1.344, 24.839], [8.98, 10.472, 23.372], [7.125, 9.45, 20.694], [1.985, 5.225, 23.372], [3.199, 2.823, 18.742], [8.978, 1.341, 24.846], [1.966, 9.374, 17.417], [7.348, 0.469, 19.346], [2.777, 6.742, 15.451], [8.007, 7.929, 19.709], [5.176, 2.768, 20.542], [7.943, 1.152, 16.884], [0.139, 7.125, 12.126], [8.789, 10.24, 21.359], [1.106, 6.188, 16.015], [1.122, 8.659, 12.351], [0.897, 10.464, 15.774], [2.813, 8.32, 20.15], [5.725, 7.879, 20.88], [7.813, 10.242, 15.832], [5.017, 3.655, 16.89], [0.016, 7.541, 16.489], [8.118, 4.486, 18.007], [1.247, 5.12, 17.412], [3.902, 9.042, 14.963], [4.028, 2.396, 16.062], [2.897, 0.683, 15.909], [0.356, 7.724, 19.546], [2.599, 7.717, 12.993], [3.774, 10.042, 17.363], [7.06, 3.105, 18.853], [9.257, 5.883, 18.524], [3.894, 5.686, 19.115], [1.896, 0.205, 21.228], [4.534, 0.045, 13.636], [4.836, 8.751, 17.557], [0.856, 9.207, 14.016]]}, "structure_after_r2SCAN": {"cell_angstrom": [10.5, 10.5, 30.0], "elements": "O Si O Si O O Si Si O Si O Si O O O O Si O O O O Si Si O O O Si O O O O O Si O O O O Si O O O O Si O O Si Si Si O O O Si O O Si O O O O O O Si Si O O O O O Si Si Si Si O O O O O Hf O Hf O Hf O O O O Hf O O O Hf O O O Hf Hf O O O O O Hf O O O Hf O O O O O Hf Hf Hf Hf Hf Hf O O Hf O O O O Hf Hf O Hf O O Hf O Hf O O O O Hf Hf Hf O O O O O O O O O O Mo Mo In O O Mo O O Mo O O Mo O O O Mo O O O O In O O", "tags": "11000111100000111010100001100110101010001001010000001100100111111111110012121112111122121221121111122122122212211212212221221212222211112212121111111111111111111111111111111", "positions_angstrom": [[4.73, 6.786, 13.687], [7.013, 2.003, 10.99], [5.775, 4.204, 5.354], [0.482, 7.724, 5.998], [7.397, 4.171, 7.364], [2.935, 3.82, 9.768], [5.548, 10.138, 10.759], [3.424, 7.539, 14.243], [7.06, 3.301, 11.916], [7.151, 4.893, 5.917], [1.87, 5.605, 8.233], [2.647, 4.184, 8.243], [4.549, 8.046, 6.256], [10.038, 4.964, 7.229], [7.047, 2.487, 9.449], [7.139, 5.206, 10.099], [6.361, 6.551, 9.635], [0.224, 9.252, 5.453], [7.568, 7.643, 9.502], [6.677, 8.81, 7.368], [2.4, 0.029, 12.521], [1.114, 0.074, 5.906], [10.056, 5.0, 5.598], [2.691, 8.866, 8.159], [0.391, 0.531, 7.274], [1.363, 4.815, 11.625], [2.799, 4.082, 11.352], [0.072, 7.45, 7.573], [1.223, 1.496, 5.125], [10.256, 5.877, 9.755], [10.227, 9.782, 11.536], [8.544, 4.627, 5.093], [2.783, 9.638, 9.583], [0.797, 4.043, 5.117], [2.838, 2.567, 11.922], [3.434, 2.932, 5.409], [6.879, 10.054, 9.807], [5.918, 7.465, 6.887], [4.088, 4.281, 7.508], [10.306, 6.548, 5.115], [0.155, 5.236, 14.47], [8.363, 1.619, 7.459], [0.286, 5.98, 8.254], [0.451, 1.699, 11.77], [2.669, 10.062, 5.959], [7.555, 4.792, 11.623], [9.507, 0.617, 8.081], [7.537, 9.067, 8.714], [5.611, 6.534, 8.179], [2.092, 7.518, 5.946], [8.942, 9.605, 8.186], [4.738, 3.371, 6.312], [5.618, 1.214, 11.233], [9.86, 1.132, 9.55], [7.131, 2.637, 7.849], [1.788, 3.089, 7.371], [9.15, 4.912, 11.87], [5.706, 2.26, 7.082], [6.842, 6.506, 5.95], [6.652, 5.675, 12.621], [4.37, 9.805, 9.723], [9.776, 0.799, 11.116], [5.121, 6.099, 12.27], [5.256, 6.855, 10.81], [4.019, 4.916, 11.998], [1.955, 8.654, 10.586], [5.313, 9.326, 12.103], [2.198, 0.638, 9.986], [2.001, 1.248, 11.513], [-0.007, 5.613, 11.328], [1.808, 2.898, 5.734], [3.081, 8.616, 6.593], [-0.081, 1.426, 16.65], [1.498, 8.805, 24.587], [8.442, 5.258, 20.934], [4.998, 8.803, 24.583], [9.096, 3.104, 17.677], [1.067, 9.361, 19.206], [1.877, 2.657, 21.039], [3.249, 2.406, 24.149], [4.988, 5.06, 20.913], [0.885, 2.901, 17.69], [5.12, 0.05, 20.922], [8.272, 1.128, 11.558], [3.251, 3.875, 22.758], [6.75, 3.874, 22.767], [6.612, 6.121, 20.383], [1.507, 6.362, 24.532], [9.58, 9.675, 18.091], [-0.252, 3.878, 22.771], [6.747, 2.401, 24.154], [7.471, 8.569, 16.506], [6.259, 10.345, 14.394], [8.497, 6.361, 24.539], [3.111, 1.309, 20.402], [0.024, 2.218, 20.78], [0.129, 3.886, 19.508], [4.272, 1.953, 14.281], [1.568, 5.564, 20.982], [1.502, 3.554, 24.579], [6.752, 1.149, 22.568], [6.574, 1.672, 20.421], [3.256, 6.403, 22.573], [-0.26, 1.152, 22.573], [2.97, -0.065, 18.804], [5.001, 4.992, 23.055], [-0.254, 9.124, 22.773], [6.751, 6.402, 22.576], [7.285, 4.488, 16.108], [3.246, 9.123, 22.766], [8.496, 3.553, 24.587], [4.521, 3.898, 18.744], [3.348, 6.559, 20.44], [3.249, 7.654, 24.16], [8.87, 7.787, 17.846], [-0.252, 7.657, 24.167], [8.498, 4.994, 23.063], [0.304, 1.272, 19.054], [4.999, 1.11, 24.519], [6.748, 7.654, 24.163], [3.247, 1.148, 22.567], [4.641, 0.68, 16.814], [6.75, 9.121, 22.769], [4.999, 6.359, 24.533], [-0.22, 5.738, 20.171], [-0.254, 2.406, 24.157], [6.214, 5.313, 18.569], [4.999, 10.237, 23.05], [-0.25, 6.404, 22.581], [8.496, 8.805, 24.591], [1.496, 10.241, 23.056], [4.995, 3.551, 24.58], [8.812, 1.098, 18.258], [2.088, 3.082, 15.874], [9.102, 10.095, 14.717], [8.539, 2.063, 20.184], [1.496, 1.114, 24.524], [8.496, 10.241, 23.057], [6.627, 9.232, 20.326], [1.501, 4.994, 23.057], [2.787, 2.577, 18.467], [8.494, 1.11, 24.53], [1.657, 9.1, 17.142], [6.904, 0.268, 19.008], [2.513, 6.646, 15.275], [7.552, 7.713, 19.379], [4.743, 2.53, 20.282], [7.606, 0.983, 16.578], [0.104, 7.086, 12.055], [8.266, 10.03, 21.034], [0.811, 6.068, 15.766], [1.06, 8.634, 12.264], [0.555, 10.272, 15.665], [2.359, 8.091, 19.842], [5.253, 7.643, 20.57], [7.546, 10.081, 15.519], [4.66, 3.395, 16.734], [-0.369, 7.349, 16.209], [7.684, 4.286, 17.719], [0.854, 4.97, 17.144], [3.739, 8.955, 14.954], [3.625, 2.187, 15.894], [2.512, 0.561, 15.8], [-0.112, 7.548, 19.257], [2.617, 7.754, 12.844], [3.496, 9.781, 17.148], [6.658, 2.928, 18.632], [8.823, 5.694, 18.212], [3.402, 5.461, 18.807], [1.442, -0.026, 20.924], [4.304, -0.073, 13.511], [4.524, 8.488, 17.5], [0.749, 9.034, 13.955]]}, "run_times": ["melt and quench of 2 cells with the learned potential PET-MAD, 64 runs (173 atoms): 3,303 to 6,552 s each on 4 vCPUs (AMD EPYC).", "r²SCAN relaxation, 128 runs (173 atoms): 122 to 1,024 s each on 16 vCPUs (AMD EPYC, Intel Xeon).", "HSE06 single point, 3 runs (173 atoms): 577 to 1,211 s each on 16 vCPUs (AMD EPYC, Intel Xeon)."]}